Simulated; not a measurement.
{"formula": "NiZn5", "space_group": "P-62m", "property": "electric field gradients and quadrupole couplings", "method": {"name": "r²SCAN", "program": "dft", "known_error": "In our tests on 74 crystals, 83 quadrupole couplings of various elements lay typically 10% from the measured ones, and within 25% four times in five, though small ones can be far off."}, "notes": ["The gradients are for atoms at rest. Vzz is the tensor's principal value of largest size. A coupling is the size of eQVzz/h, for the isotope's tabulated quadrupole moment Q (Stone, IAEA, INDC(NDS)-0833, 2021). A site's number counts its element's sites in the structure's order."], "caution": "Some of these results are doubtful; see the notes after them.", "values": {"sites": {"Ni": {"Vzz_1e21_V_per_m2": null}, "Zn1": {"Vzz_1e21_V_per_m2": 1.22, "asymmetry": 0.0, "Vzz_axis": "along c", "isotope": "67Zn", "quadrupole_coupling_size_MHz": 3.6, "highest_NQR_line_MHz": 1.08}, "Zn2": {"Vzz_1e21_V_per_m2": -2.08, "asymmetry": 0.59, "Vzz_axis": "along c", "isotope": "67Zn", "quadrupole_coupling_size_MHz": 6.14, "highest_NQR_line_MHz": 1.74}}}, "structure": {"cell": {"a": 4.636, "c": 4.199}, "sites": [["Ni", "1a", 0, 0, 0], ["Zn", "2c", "1/3", "2/3", 0], ["Zn", "3g", 0.322, 0, 0.5]], "relaxed_in": "r²SCAN", "starting_structure": "a calculated one from the Alexandria database"}, "ground_state": {"method": "r²SCAN", "program": "dft", "energy_above_hull_meV_per_atom": 58, "magnetic_order": "none"}, "notes_on_the_results": {"notes": ["In 10²¹ V/m², Vzz comes out as +0.18 (asymmetry 0.00) at Ni. That isn't given as a value, since it changes much with the k-points."]}, "run_times": {"this_property": ["r²SCAN single point with electric field gradients, 2 runs (6 atoms): 34 s (2,940 k-points) and 59 s (6,000 k-points) on 4 vCPUs (AMD EPYC)."]}}